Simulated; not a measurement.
{"formula": "AgZnPS4", "space_group": "Pna2_1", "property": "point defect", "of": {"defect": "interstitial S"}, "method": {"name": "r²SCAN supercell at one k-point, searched from several starting structures in PBEsol, corrected for its size, and set against HSE06's band edges", "program": "VASP 6.6.1, with our DFT code for the band edges and the permittivity, and pydefect 0.10.1 for the correction"}, "notes": ["Charges from +2 to −2 were calculated, in a supercell of 56 atoms whose images lie 9.8 Å apart. There, at one mean-value k-point, away from Γ, VASP relaxed 16 defect structures with PBEsol, and then, with r²SCAN, the best at each charge that the defect held. A relaxation stops, often at its first step in the second functional, once it is predicted to gain under 4 meV more in the first or 8 meV in the second, and that gain is counted. One that runs out of steps may have up to 50 meV left. The size correction (after Kumagai and Oba) uses a static permittivity of 8.4 to 8.7 by axis.", "Only its likeliest places were calculated, so a lower one may have been missed. Only the nearest neighbours are listed, so longer bonds may be left out. HSE06 often makes so wide a gap too narrow, by a few tenths of an eV or, in the widest, by over 2 eV, so levels may lie further from one edge or both than is given, and one just inside the true gap may be missed. The edges' error also passes into the formation energies of charged states, and of those with a shallow or localised carrier.", "The remaining notes are on the crystal's structure and ground state.", "r²SCAN puts Cu's and Ag's filled d levels too high, so such a compound's gap is typically 0.6 to 1.1 eV too narrow, and can close."], "caution": "Some of these results are doubtful; see the notes after them.", "structure": {"cell": {"a": 12.589, "b": 7.609, "c": 6.117}, "sites": [["Ag", "4a", 0.0731, 0.2195, 0], ["Zn", "4a", 0.1589, 0.4846, 0.4966], ["P", "4a", 0.0952, 0.7314, 0.9945], ["S", "4a", 0.0624, 0.2326, 0.4133], ["S", "4a", 0.113, 0.7482, 0.3295], ["S", "4a", 0.168, 0.9465, 0.8549], ["S", "4a", 0.1696, 0.5099, 0.881]], "relaxed_in": "r²SCAN", "starting_structure": "a measured one from the Crystallography Open Database"}, "values": {"host_band_gap_eV": 3.4, "stable_charges": null, "transition_levels": [{"charges": "+2/+1", "above_valence_band_eV": null, "below_conduction_band_eV": null}, {"charges": "+1/0", "above_valence_band_eV": null, "below_conduction_band_eV": null}, {"charges": "0/-2", "above_valence_band_eV": 2.62, "below_conduction_band_eV": 0.78}], "formation_energy_with_fermi_level_at_valence_band_top_eV": {"+2": 0.58, "+1": null, "0": 1.54, "-2": 6.78}, "formation_energy_with_fermi_level_in_mid_gap_eV": null, "growth_for_these_energies": {"favours_the_defect": "most", "chemical_potentials_from_elements_at_0_K_eV": {"S": 0.0}, "in_equilibrium_with": ["elemental S"]}, "opposite_growth": {"chemical_potentials_from_elements_at_0_K_eV": {"S": -0.31}, "in_equilibrium_with": ["solid ZnS from the Materials Project", "solid Ag₂ZnP₂S₆ from the Materials Project"], "adds_to_formation_energy_eV": 0.31}}, "ground_state": {"method": "r²SCAN", "program": "our DFT code", "energy_above_hull_meV_per_atom": 0, "magnetic_order": "none"}, "notes_on_the_results": {"notes": ["Aligned by the mean electrostatic potential, HSE06's valence-band top lies 0.48 eV below r²SCAN's, and its conduction-band bottom 0.27 eV above r²SCAN's, whose gap is 2.64 eV with the supercell's settings. Unless it is said below, a deep level stays put while those edges move, so its depth changes by that edge's shift.", "The level (+1/0) isn't settled: at a charge of +1, no state was found that holds its electron, but with a calculated band mass of 1 free-electron masses that would be bound too tightly for a hydrogen-like model. Whatever that state's energy, the charges +2 and 0 cross 0.48 eV above the valence-band top and 2.92 eV below the conduction-band bottom. The charge of 0 may not be stable at all, since the state at a charge of +1 may lie lower. The level (0/−2) takes more than one electron at once (negative U), and there the charge −1 lies 0.49 eV higher with its hole self-trapped (and its self-interaction taken out).", "At a charge of −2, it has 1 P at 2.22 Å, 1 Ag at 2.37 Å and 2 Zn at 2.39 to 2.47 Å, and one Ag atom has moved 1.1 Å off its site. At a charge of 0, it has 1 S at 2.01 Å and 1 P at 2.07 Å, and one S atom has moved 0.9 Å away from it. At a charge of +2, it has 2 S at 2.07 Å.", "The following capture's numbers are only for information, and aren't settled, since one of its two states is never stable. At a charge of −1 the defect can capture an electron from the conduction-band bottom, which frees 1.26 eV. The atoms then move, by 11.6 amu^½ Å in mass-weighted distance, and give 0.79 eV to phonons, so the emission peaks at 0.47 eV. Of that relaxation, 0.07 eV is the correction for the cell's size, mostly for the ions' polarisation beyond it. The motion and its forces are only those within the cell. By the forces that set off that motion, the phonons' mean energy is 24 meV, and so the Huang–Rhys factor is 33. That makes the band 0.32 eV wide at half its height in the cold, and 0.49 eV at 300 K. The two states' parabolas cross 0.07 eV up, which is the classical barrier to capture without light. Any error in HSE06's gap passes into these energies. This capture is at the level (−1/−2), 2.13 eV above the valence-band top and 1.26 eV below the conduction-band bottom. That isn't among the levels above, since the state at a charge of −1 misses being stable by 0.49 eV where it comes nearest. In that state the hole traps itself. 46% of its orbital is on one S, with 31% in all on two more S nearby. The first S's bond to P, of 2.22 Å, lengthens by 0.91 Å, its bond to Ag, of 2.37 Å, shortens by 0.06 Å, and its 2 bonds to Zn, of 2.39 to 2.47 Å, shorten by 0.08 Å. The S moves 0.45 Å relative to those neighbours. A bond breaks between one P and one S, which part from 2.22 to 3.12 Å.", "These further numbers aren't settled. A state at a charge of +1 isn't counted, since this method can't put a further, loosely held hole on the same footing as the trapped first one. If it is counted, then by r²SCAN's own states, at +2, +1, 0, −1 and −2, without the trapped one, (+2/+1) lies 0.34 eV above the valence-band top, and (+1/0) lies 0.62 eV above the valence-band top.", "There is only a bound on the energy at a charge of +1, so the levels on either side aren't settled, and nor is the energy in mid-gap.", "These numbers aren't settled, and are only for information. The charges that came out stable are +2, 0 and −2. With the Fermi level at the valence-band top, the formation energy came out at 3.73 eV or less at a charge of +1. A bound isn't a run's energy, but that of the next charge with a weakly bound carrier added. Counted from the valence-band top, the runs put the level (+2/0) at 0.48 eV. In mid-gap the formation energy came out at 1.54 eV.", "With the Fermi level at the valence-band top, the formation energy is 4.65 eV at a charge of −1. By these runs that charge is never stable.", "With the Fermi level less than 0.01 eV below the conduction-band bottom its energy is below zero, so it would form until it had pushed the Fermi level back."], "on_the_method": {"known_error": "This sort of defect wasn't checked systematically, but donors' levels deeper than 0.1 eV were 0.4 eV from measured ones on average, and anion vacancies' 0.6 eV; formation energies were 0.5 eV off for Schottky and Frenkel pairs, nearly all in halides, and a like calculation of neutral oxygen vacancies was 0.8 eV off."}}, "run_times": {"this_property": ["Our DFT code, r²SCAN single point (28 atoms, 18 k-points): 26 s on 4 vCPUs (AMD EPYC).", "Our DFT code, HSE06 single point with band energies (28 atoms, 18 k-points, bands at 5 k-points): 3.5 min on 32 vCPUs (AMD EPYC).", "Our DFT code, r²SCAN single point with band energies (28 atoms, 32 k-points, bands at 4 k-points): 37 s on 4 vCPUs (AMD EPYC).", "Our DFT code, r²SCAN DFPT Γ-point phonons, permittivity and Born charges with their ground state (28 atoms, 36 k-points, further k-points of its own for the field's response): 5.1 min on 16 vCPUs (AMD EPYC).", "pydefect, finite-size charge corrections, 20 runs: 2 to 4 s each on 4 vCPUs, summing to 49 s.", "Its runs, timed or not, include those on the perfect crystal, and any on an element, but not those behind its hull of competing phases."]}}